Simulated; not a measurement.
{"material": "amorphous Si₉₄Ca₆ oxide", "family": "silicate glasses and oxynitrides", "design": {"base": "Si", "second": "Ca", "second_percent": 6, "third": null, "third_percent": 0, "fourth": null, "fourth_percent": 0, "nitrogen": 0}, "nominal_atomic_percent": {"Ca": 2.04, "O": 65.99, "Si": 31.97}, "method": "The learned potential PET-MAD-S 1.6 cooled 6 melts of about 100 atoms (starting temperature 4300 to 4500 K) at 95 to 99 K/ps, with its pressure corrected to DFT's, to 45% of their starting temperature, and then to 300 K in a few ps. r²SCAN+rVV10 then relaxed each glass's atoms and volume at 0 K. Springs kept the hot anions from pairing. So fast a quench leaves more disorder than a real glass has, and the composition may really crystallise or unmix. VASP then calculated the cells in r²SCAN+rVV10 at one k-point, without spin. A cell counts as relaxed if no force is over 0.15 eV/Å. A learned potential proposes how the ions follow a strain or a field, and directions in which it slides are pinned. That can leave one cell's modulus a fifth too high. The moduli are Voigt's averages, an upper bound. Neighbours are counted within 1.32 times the cation's usual distance to its three nearest anions, and their means are over the cations. The mean bond length averages each kind of bond's median. The formation energy is from the elements' crystals and molecules, whose runs had their own cutoff and k-meshes, with no correction. The electrons' responses are plain r²SCAN's. The spectrum is of independent electrons on a finer mesh, with the empty bands raised by HSE06's shift. Tauc's line is fitted where α is 30,000 to 200,000 per cm, and no gap is given where it ends well below the cells' lowest transitions. The index is at 633 nm, from ε∞ in a finite field, with that spectrum's dispersion.", "check_against_measurements": {"summary": "Against measurements on dense films and bulk glasses of oxides and oxynitrides, this method's mean error, and its root-mean-square error in a change, were: density 1% low and 5% (45 cases); Young's modulus 18% low and 21% (29 cases); index 1% high and 3% (34 cases); dielectric constant κ 3% low and 37% (76 cases); Tauc gap 13% low and 23% (31 cases, and 1 with no value). Over amorphous materials of all sorts, they were 1% high and 2% for 50 bond lengths, and 1% high and 13% for 53 coordination numbers. No formation energy or thermal conductivity was compared.", "properties": {"density": {"bar": "met", "least_change_taken_as_resolved": "12%"}, "Young's modulus": {"bar": "missed, with an error in a change of 21% (23% among films), against a bar of 11% and 64% for predicting no change", "least_change_taken_as_resolved": "26%"}, "refractive index": {"bar": "missed, with an error in a change of 4.1% among films, against a bar of 3.5% and 19% for predicting no change", "least_change_taken_as_resolved": "7%"}, "dielectric constant κ": {"bar": "missed, with an error in a change of 37% (45% among films), against a bar of 15% and 90% for predicting no change", "least_change_taken_as_resolved": "57%"}, "Tauc gap": {"bar": "missed, with an error in a change of 23%, against a bar of 9% and 39% for predicting no change", "least_change_taken_as_resolved": "26%"}, "mean bond length": {"bar": "missed, with an error in a change of 2.7% among films, against a bar of 2% and 22% for predicting no change", "least_change_taken_as_resolved": "4%"}, "mean coordination number": {"bar": "missed, with an error in a change of 13% (15% among films), against a bar of 10% and 69% for predicting no change", "least_change_taken_as_resolved": "17%"}}}, "density_g_per_cm3": {"mean": 2.353, "standard_error": 0.028, "cells": 6}, "youngs_modulus_gpa": {"mean": 69.956, "standard_error": 3.009, "cells": 6}, "refractive_index": {"mean": 1.493, "standard_error": 0.005, "cells": 4}, "static_dielectric_constant": {"mean": 4.517, "standard_error": 0.086, "cells": 4}, "tauc_gap_ev": {"mean": 7.261, "standard_error": 0.124, "cells": 4}, "mean_coordination": {"mean": 4.083, "standard_error": 0.021, "cells": 6}, "mean_bond_length_angstrom": {"mean": 1.682, "standard_error": 0.005, "cells": 6}, "formation_energy_ev_per_atom": {"mean": -2.988, "standard_error": 0.004, "cells": 6}, "reuss_lower_bound_on_youngs_modulus_gpa": 61.917, "neighbours": {"Ca": {"O": {"number": 5.083, "median_distance_angstrom": 2.46}}, "O": {"Ca": {"number": 0.154, "median_distance_angstrom": 2.46}, "Si": {"number": 1.949, "median_distance_angstrom": 1.62}}, "Si": {"O": {"number": 4.021, "median_distance_angstrom": 1.62}}}, "spectrum": {"note": "Near and below the gap it includes the defect states that so fast a quench leaves.", "photon_energy_ev": [6.3, 6.8, 7.3, 7.8, 8.3, 8.8, 9.3, 9.8, 10.3], "epsilon_2": [0.004, 0.025, 0.037, 0.061, 0.179, 0.377, 0.564, 0.823, 1.074]}, "notes_on_the_results": {"remarks": ["HSE06's highest filled and lowest empty levels at Γ, which may be a defect's, lie 5.97, 6.37, 6.37, 6.03 eV apart in the cells. It puts the six levels on each side of the gap 1.14 eV further apart, on average, than r²SCAN does.", "Tauc's line is fitted to the cells' mean r²SCAN spectrum of independent electrons, raised by that much, where α is 30,000 to 200,000 cm⁻¹. α first reaches 10,000 cm⁻¹ at 7.70 eV and 100,000 cm⁻¹ at 8.85 eV.", "The cells' own indices are 1.487, 1.501, 1.480, 1.502, and those cells' mean density is 2.335 g/cm³."]}, "run_times": ["melt and quench on the learned potential PET-MAD-S 1.6 (with VASP's single points, to correct its pressure), 6 runs (100 atoms): 4,207 to 7,826 s each on 4 vCPUs (AMD EPYC).", "r²SCAN+rVV10 relaxation in VASP, 6 runs (100 atoms): 208 to 312 s each on 16 vCPUs (AMD EPYC, Intel Xeon).", "r²SCAN response to a field in VASP, 4 runs (100 atoms): 765 to 1,646 s each on 16 vCPUs (AMD EPYC, Intel Xeon).", "r²SCAN+rVV10 force constants in VASP, 4 runs (100 atoms): 457 to 824 s each on 16 vCPUs (AMD EPYC, Intel Xeon).", "r²SCAN+rVV10 elastic constants in VASP, 6 runs (100 atoms): 604 to 782 s each on 16 vCPUs (AMD EPYC, Intel Xeon).", "HSE06 levels in VASP, 4 runs (100 atoms): 126 to 223 s each on 16 vCPUs (AMD EPYC).", "r²SCAN optical spectrum in VASP, 4 runs (100 atoms): 366 to 853 s each on 16 vCPUs (AMD EPYC, Intel Xeon).", "r²SCAN response to a field in VASP (again, by damped steps, as the Born charges had missed their sum rule), 2 runs (100 atoms): 2,355 to 2,862 s each on 16 vCPUs (AMD EPYC)."]}